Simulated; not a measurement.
{"formula": "BiVO4", "space_group": "I4_1/amd", "property": "band gap's change with temperature", "method": {"name": "the non-adiabatic theory of Allen, Heine and Cardona, with r²SCAN's electrons and harmonic phonons from displaced atoms in a supercell, and a learned potential's thermal expansion", "program": "VASP 6.6.1, with our DFT code for the Born charges, the electronic permittivity and the expansion's effect on the gap; UPET 0.3.1 for the learned potentials; phonopy 4.13.0 to test the phonons; and our own scripts for the force constants, the longest polar waves, Fröhlich's estimate and the expansion", "known_error": "In our tests on tetrahedral group IV, III–V and II–VI semiconductors, 12 slopes near 300 K were typically 12% off measurement, mostly too gentle, and 15 zero-point shifts 40% off (most against the values in Miglio et al., arXiv:2011.12765), mostly too large in size, but other crystals may err far more: in LiH the method missed nearly all of the gap's measured fall from 0 to 300 K."}, "notes": ["Each shift, and each change of the cell, is from the static crystal, whose atoms are at rest. A band edge's shift is positive upward in energy. The edges' wave vectors are the ground state's, and a real or warm crystal may order its valleys otherwise. Excitons, spin–orbit coupling and the phonons' anharmonicity are left out.", "The thermal expansion is by the quasi-harmonic approximation to first order, in the learned potential PET-OMAD, on a structure that the potential relaxed and DFT didn't. Its strains are put on the cell that is given, and DFT gives their effect on the gap.", "Such potentials' expansions are typically 10 to 20% off measurement, and sometimes far more, and they often err on which axis expands more.", "The phonons were calculated in one supercell, of 96 atoms and with one wave vector for its electrons, and interpolated to a mesh of 12×12×12, with a correction for longer polar waves.", "A broadening of the levels by 20 meV leaves the polar phonons' part of the slope unsure by about 20%, and usually too steep.", "With Bi, spin–orbit coupling can change an edge and its shift.", "Fröhlich's binding, αħω, is what the field of the polar phonons alone would give a carrier at its band edge, and is only for comparison. Its mass is the square of the mean of √m over directions and over the edge's bands, a polar phonon's energy from the edge.", "A band edge's k is in the reciprocal vectors of the cell that is given.", "The gap at 300 K is the ground state's gap without spin–orbit coupling plus the shift, so it has that gap's error.", "The remaining notes are on the crystal's structure and ground state.", "With spin–orbit coupling a gap in r²SCAN is usually too narrow, so it needn't be nearer the real one than the gap without."], "caution": "Some of these results are doubtful; see the notes after them.", "structure": {"origin_choice": 2, "cell": {"a": 7.303, "c": 6.441}, "sites": [["Bi", "4a", 0, 0.75, 0.125], ["V", "4b", 0, 0.25, 0.375], ["O", "16h", 0, 0.0689, 0.2059]], "relaxed_in": "r²SCAN", "starting_structure": "a measured one from the Crystallography Open Database"}, "values": {"slope_at_300_K_meV_per_K": -0.47, "zero_point_shift_meV": -371, "shift_at_300_K_meV": -451, "change_from_0_to_300_K_meV": -80, "band_gap_at_300_K_in_r²SCAN_eV": 2.41, "by_vibrations_at_a_fixed_lattice": {"slope_at_300_K_meV_per_K": -0.57, "zero_point_shift_meV": -394, "shift_at_300_K_meV": -497}, "by_thermal_expansion": {"slope_at_300_K_meV_per_K": 0.1, "zero_point_shift_meV": 23, "shift_at_300_K_meV": 45}, "valence_edge_at_a_fixed_lattice": {"at": "a point near k = (0, 0, 0.67)", "slope_at_300_K_meV_per_K": 0.31, "zero_point_shift_meV": 168, "shift_at_300_K_meV": 222}, "conduction_edge_at_a_fixed_lattice": {"at": "a point near k = (0.04, 0, 0.64)", "slope_at_300_K_meV_per_K": -0.26, "zero_point_shift_meV": -226, "shift_at_300_K_meV": -275}, "frohlich_coupling": {"hole": 2.8, "electron": 4.5}, "frohlich_binding_meV": {"hole": 138, "electron": 220}, "frohlich_mass_m_e": {"hole": 0.92, "electron": 2.3}, "mean_electronic_permittivity": 5.3, "mean_static_permittivity": 39.2, "mean_polar_phonon_meV": 50, "mean_phonon_meV": 43, "rms_displacement_along_one_axis_pm": {"O": {"0 K": 6.6, "300 K": 11.3}, "V": {"0 K": 3.8, "300 K": 7.4}, "Bi": {"0 K": 3.4, "300 K": 9.0}}, "volume_change_in_a_learned_potential_percent": {"0 K": 0.52, "300 K": 1.15}, "axes_change_at_300_K_in_a_learned_potential_percent": {"a": 0.18, "c": 0.79}}, "measured": ["Measured on BiVO4 (monoclinic scheelite): static permittivity 68 (ceramic, at microwave frequency).", "Measured on BiVO4 (C2/c): static permittivity 68 (ceramic, microwave frequency)."], "ground_state": {"method": "r²SCAN", "program": "our DFT code", "energy_above_hull_meV_per_atom": 0, "band_gap_eV": 2.86, "band_gap_with_spin_orbit_eV": 2.66, "magnetic_order": "none"}, "notes_on_the_results": {"notes": ["A second learned potential, PET-MAD, gives its own expansion, likewise of a structure that it relaxed, which moves the gap by +22 meV at 0 K and +51 meV at 300 K, with a slope of +0.117 meV/K.", "Halving that mesh moves the shifts at 0 and 300 K by 23 and 12 meV, and the slope by 0.06 meV/K.", "In a first supercell, of 48 atoms, a phonon branch came out imaginary or nearly so between the calculated wave vectors, so the run was repeated in one of 96 atoms, whose result this is.", "In the first supercell the gap's shifts at a fixed lattice, at 0 and 300 K, were −396 and −496 meV, with a slope of −0.562 meV/K, and may be far off.", "In VASP's runs for the vibrations, the gap between the wave vectors of the ground state's edges is 2.83 eV before any shift.", "The remaining notes are on the crystal's structure and ground state.", "Without spin–orbit coupling, a wide gap in r²SCAN of an oxide of Bi is typically within about 10% of the measured edge of absorption."]}, "run_times": {"this_property": ["Our DFT code, r²SCAN single point, 8 runs (12 atoms): from 8 s (5×5×5 k-mesh) to 10 s (6×6×6 k-mesh) on 4 vCPUs (AMD EPYC), summing to 72 s.", "Our DFT code, r²SCAN DFPT permittivity and Born charges with their ground state (12 atoms, 5×5×5 k-mesh, further k-points of its own for the field's response): 11 s on 16 vCPUs (AMD EPYC).", "The learned potential PET-OMAD, relaxation, and quasi-harmonic phonons in supercells (12-atom unit cell): 99 s on 4 vCPUs (AMD EPYC).", "Our DFT code, r²SCAN single point with band energies, 8 runs (12 atoms, 4×4×4 k-mesh): from 7 s (bands at 1 k-point) to 11 s (bands at 41 k-points) on 4 vCPUs (AMD EPYC), summing to 81 s.", "The learned potential PET-MAD, relaxation, and quasi-harmonic phonons in supercells (12-atom unit cell): 1.7 min on 4 vCPUs (AMD EPYC)."]}}